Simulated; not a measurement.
{"formula": "C12H14ClNO2S", "space_group": "P-1", "property": "effective masses", "method": {"name": "r²SCAN+rVV10 without spin–orbit coupling or phonons, as the bare bands' conductivity masses, averaged over each edge's carriers at 300 K", "program": "The DFT code and BoltzTraP2 26.3.1"}, "notes": ["A carrier's mass is the harmonic mean over directions.", "The distance to the next band is the least at one k-point, among the states within 0.1 eV of the edge.", "A density-of-states mass gives the effective density of states at 300 K, and can lie under the conductivity mass where a band isn't parabolic.", "Values are capped at 50 mₑ. A heavier mass is only rough, and the interpolation's noise can make it far too light.", "Coordinates of k are in the reciprocal axes of the conventional cell.", "The remaining notes are on the crystal's structure and ground state.", "In a crystal of molecules, the gap in r²SCAN+rVV10 was typically 35 to 45% narrower than by G₀W₀ in our tests."], "caution": "Some of these results are doubtful; see the notes after them.", "values": {"electron_mass_mₑ": 6.3, "electron_masses_by_direction_mₑ": {"at 5° from [110]": 2.7, "at 16° from [1−10]": 12, "at 5° from the normal to the ab plane": 36}, "electron_density_of_states_mass_mₑ": 7.0, "effective_density_of_conduction_states_at_300_K_per_cm3": 4.7e+20, "conduction_bottom_at": "zone-boundary point k = (0.5, 0.5, 0)", "distance_to_the_next_conduction_band_eV": 0.12, "hole_mass_mₑ": 16, "hole_masses_by_direction_mₑ": {"at 20° from b": 6.5, "at 22° from the normal to the bc plane": 32, "normal to the ab plane": "over 50"}, "hole_density_of_states_mass_mₑ": 12, "effective_density_of_valence_states_at_300_K_per_cm3": 1e+21, "valence_top_at": "zone-boundary point k = (0.5, 0, 0)", "distance_to_the_next_valence_band_eV": 0.0}, "structure": {"cell": {"a": 7.757, "b": 9.328, "c": 9.834, "alpha": 69.26, "beta": 75.26, "gamma": 69.88}, "sites": [["C", "2i", 0.0428, 0.0876, 0.1965], ["C", "2i", 0.0476, 0.2019, 0.3805], ["C", "2i", 0.1261, 0.641, 0.176], ["C", "2i", 0.138, 0.7946, 0.5649], ["C", "2i", 0.1434, 0.9037, 0.7488], ["C", "2i", 0.1373, 0.1416, 0.2614], ["C", "2i", 0.1447, 0.3449, 0.642], ["C", "2i", 0.1524, 0.2635, 0.4436], ["C", "2i", 0.2028, 0.5599, 0.0569], ["C", "2i", 0.2356, 0.8462, 0.6298], ["C", "2i", 0.3993, 0.4072, 0.7505], ["C", "2i", 0.4493, 0.2566, 0.877], ["H", "2i", 0.1102, 0.0415, 0.1036], ["H", "2i", 0.1076, 0.6049, 0.9767], ["H", "2i", 0.11, 0.7695, 0.1351], ["H", "2i", 0.2061, 0.7492, 0.4718], ["H", "2i", 0.2083, 0.588, 0.2655], ["H", "2i", 0.2262, 0.4312, 0.1043], ["H", "2i", 0.2823, 0.1372, 0.2214], ["H", "2i", 0.2755, 0.4954, 0.7822], ["H", "2i", 0.3347, 0.5838, -0.0011], ["H", "2i", 0.3334, 0.2042, 0.923], ["H", "2i", 0.381, 0.8397, 0.5907], ["H", "2i", 0.4303, 0.8324, 0.1593], ["H", "2i", 0.4831, 0.2836, 0.9648], ["H", "2i", 0.4886, 0.5355, 0.2935], ["O", "2i", 0.0584, 0.3806, 0.7653], ["O", "2i", 0.3062, 0.2814, 0.3804], ["N", "2i", 0.0622, 0.2992, 0.5723], ["S", "2i", 0.3691, 0.3677, 0.5907], ["Cl", "2i", 0.2658, 0.9645, 0.8336]], "relaxed_in": "r²SCAN+rVV10", "starting_structure": "a measured one from the Crystallography Open Database"}, "ground_state": {"method": "r²SCAN+rVV10", "program": "dft", "energy_above_hull_meV_per_atom": 219, "magnetic_order": "none"}, "notes_on_the_results": {"notes": ["Holes, whose edge lies at the zone-boundary point k = (0.5, 0, 0): 6.45 mₑ at 20° from b, 32.1 at 22° from the normal to the bc plane and 210 normal to the ab plane, with a harmonic mean of 15.7. Their density-of-states mass, with all bands and valleys, is 11.7 mₑ. At the edge's own wavevector, the next band lies 0.06 eV lower. Among the states within 0.1 eV of the edge, that vertical distance falls to zero.", "HSE06 puts the valence top at Γ, so the holes' masses may differ from these."], "on_the_method": {"known_error": "We have no test on crystals of molecules or on bands as narrow as its electrons' and holes', whose masses depend strongly on the functional, and whose real carriers often hop as small polarons."}}, "run_times": {"this_property": ["r²SCAN+rVV10 single point with band energies, 6 runs (62 atoms, 3×3×3 k-mesh): from 9 s (bands at 2 k-points) to 43 s (bands at 320 k-points) on 16 vCPUs, summing to 3.0 min.", "BoltzTraP2, band interpolation and Boltzmann transport (62 atoms, 7 bands, 478 irreducible k-points): 4 s on 4 vCPUs (AMD EPYC).", "Together these used 48 vCPU-minutes."]}}